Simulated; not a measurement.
{"what": "The passage of one Sn atom through monolayer 1H-TaS₂ with one Ta vacancy.", "series": ["Metals through monolayer 1H-TaS₂ with one Ta vacancy (the metal changes)", "Sn through openings in monolayer 1H-TaS₂ (the opening changes)", "Sn through sheets with one metal vacancy (the sheet changes)"], "method": "Plane-wave PAW DFT in our DFT code, with a smooth cutoff about 330 eV, Gaussian smearing of 0.1 eV, a dipole correction and a search for lower electronic states at each minimum and top. Structures, and every value that names no other method, are from rev-vdW-DF2 on a shifted 2×2 k-mesh, at its own lattice constant. The values of r²SCAN+rVV10, RPBE are single points at those structures, and not their own minima or saddles. RPBE has no dispersion. In our tests r²SCAN+rVV10 made cells of this sheet magnetic with no guest, which is probably false and makes that method's values noisy. Each value under energies includes the change that rev-vdW-DF2 gave on a shifted 4×4 k-mesh. The periodic cell is neutral, with one guest, and the sheet free-standing, with no substrate, metal film or field. Energies are static, with no zero-point or thermal terms, and with collinear spin and no spin–orbit coupling.", "search": "The learned potential PET-MAD-S 1.6 proposed the structures: it dropped the atom on up to ten spots of each face (or of one, where they're alike) and put it at 16 random places in the sheet, all within 2.5 Å of the defect's middle, and relaxed 5 ways through, of which 1 had its minima relaxed in DFT. The minima and tops given here were then relaxed in rev-vdW-DF2, with every atom free and the cell fixed, the tops by a climbing elastic band. The atom was also dropped into the widest channel in rev-vdW-DF2 itself. The path is the lowest over all those hops, which may be joined through copies by symmetry. Hops that looked far lower than the highest weren't climbed. No path was tried on which the atom stays behind in place of one of the sheet's, so a lower route may exist.", "lab_check": "The barriers are unchecked, as we found no measured one for a metal's passage through a known opening. Against related measurements, mostly on supported sheets or bulk crystals, r²SCAN+rVV10 missed two of our marks. Taking a top under the free atom's energy plus 0.3 eV as passable, it gave 4 of 5 reported outcomes (3 of them inferred with DFT's help), but not the only one that was blocked, Au at bilayer silica. For K on graphene it gave a binding 46% (0.46 eV) stronger, and a height just over 7% lower, than those on graphite, against marks of 25% and 7%. It met our marks on 6 bond lengths in graphene's holes (1.2% off on average; 4 are EXAFS fits of N-doped carbon powders) and on adatoms' sites and magnetism (5 of 6 right, but not Co's site).", "known_errors": "The search can miss a lower path or minimum. A second one, with other random starts and twice the effort, moved 5 of 58 random cases' barriers by over 0.1 eV: one down by 0.4 eV (53%), and four up by 8 to 14%. Another learned potential led DFT to a barrier over 0.1 eV lower in 2 of 27 (by 4 to 5%), and to such a deeper minimum in 1 of 28 (by 7% of its binding). Cells about twice as large moved 10 barriers by 0.05 eV on average (1.5% of their mean, but 45% of the smallest), and their binding energies by up to 7%, though the cases that depend most on the k-mesh weren't among them. In 4 cases VASP, on the same structures, differed by up to 0.02 eV in the barrier (at most 8%) and up to 0.13 eV in the binding energy (29% of that one).", "definitions": "A minimum counts if the guest has pulled none of the sheet's atoms from its place and lies within 3.3 Å of the defect's axis, or else only where no other was found. A landing is the lowest such one that an atom dropped from that side relaxed into, which can lie within the sheet, or at which the proposed paths stopped at over 2.1 Å from the middle on that side, if the way from there has the same top. A barrier is the path's top over that landing, so it leaves out the energy to get away again afterwards. The binding energy is the free atom's and the empty sheet's, less that of the deepest minimum that counts, which needn't lie on the path. A height is over the sheet's middle plane, as that lies about the atom. The solid metal is β-Sn.", "empty_sheet": {"cell": "S32Ta15", "unstrained_lattice_constant_A": 3.325, "faces_are_alike": true, "widest_straight_channel_radius_to_the_nuclei_A": 1.86, "cell_moment_muB": {"rev-vdW-DF2": 0.0, "r²SCAN+rVV10": 0.96, "RPBE": 0.0}, "work_function_of_the_upper_face_eV": 5.86, "about": "This is the lowest form that was found from starts near the plain cut. One whose atoms have hopped to other sites could be lower.", "largest_move_as_the_opening_relaxed_A": 0.86}, "free_atom_moment_muB": {"rev-vdW-DF2": 2.0, "r²SCAN+rVV10": 2.0, "RPBE": 2.0}, "outcome": "A trap lies on the path, out of which the atom has to climb about 1.0 eV in rev-vdW-DF2, more than the barrier from above. In rev-vdW-DF2 the opening holds the atom 1.5 eV more tightly than the perfect sheet does, so getting away costs more than passing.", "energies": {"barrier_from_above_eV": {"rev-vdW-DF2": 0.49, "r²SCAN+rVV10": 0.42, "RPBE": 0.62}, "binding_energy_eV": {"rev-vdW-DF2": 5.35, "r²SCAN+rVV10": 5.75, "RPBE": 4.62}, "top_over_the_free_atom_eV": {"rev-vdW-DF2": -4.33, "r²SCAN+rVV10": -4.52, "RPBE": -3.63}, "top_over_the_deepest_minimum_eV": {"rev-vdW-DF2": 1.02, "r²SCAN+rVV10": 1.22, "RPBE": 0.99}, "deepest_minimum_over_the_solid_metal_eV": {"rev-vdW-DF2": -2.06}, "top_over_the_solid_metal_eV": {"rev-vdW-DF2": -1.04}, "deepest_minimum_over_an_adatom_on_the_perfect_sheet_eV": {"rev-vdW-DF2": -1.47, "r²SCAN+rVV10": -2.21, "RPBE": -1.51}, "top_over_an_adatom_on_the_perfect_sheet_eV": {"rev-vdW-DF2": -0.45, "r²SCAN+rVV10": -0.99, "RPBE": -0.52}}, "agreement": {"barrier_from_above": "The 3 functionals span 0.20 eV (41% of rev-vdW-DF2's value), and agree on the sign.", "binding_energy": "The 3 functionals span 1.13 eV (21% of rev-vdW-DF2's value), and agree on the sign.", "top_over_the_free_atom": "The 3 functionals span 0.89 eV (21% of rev-vdW-DF2's value), and agree on the sign."}, "landing_from_above": {"height_A": 2.8, "nearest_neighbours_A": {"S": [2.55, 2.55, 2.56]}, "guest_hirshfeld_moment_muB": 0.0, "guest_bader_charge_e": 1.0, "sheet_bonds_opened": ["S–S from 2.12 to 3.35 Å", "S–S from 2.13 to 3.35 Å"], "largest_move_of_a_sheet_atom_A": 1.24, "cell_moment_muB": {"rev-vdW-DF2": 0.0, "r²SCAN+rVV10": 1.45, "RPBE": 0.0}, "work_function_of_the_upper_face_eV": 5.72}, "deepest_minimum": {"height_A": 0.01, "nearest_neighbours_A": {"S": [2.6, 2.6, 2.6, 2.6, 2.6, 2.6], "Ta": [3.43, 3.43, 3.43, 3.44, 3.44, 3.44]}, "guest_hirshfeld_moment_muB": 0.0, "guest_bader_charge_e": 1.32, "sheet_bonds_opened": ["S–S from 2.12 to 3.17 Å", "S–S from 2.13 to 3.16 Å"], "largest_move_of_a_sheet_atom_A": 0.93, "cell_moment_muB": {"rev-vdW-DF2": 0.0, "r²SCAN+rVV10": 0.91, "RPBE": 0.0}, "work_function_of_the_upper_face_eV": 6.07}, "top_of_the_path": {"height_A": -1.87, "nearest_neighbours_A": {"S": [2.42, 2.44, 2.44]}, "guest_hirshfeld_moment_muB": 0.0, "guest_bader_charge_e": 1.15, "sheet_bonds_opened": ["S–S from 2.12 to 3.34 Å", "S–S from 2.13 to 3.21 Å"], "largest_move_of_a_sheet_atom_A": 1.28, "cell_moment_muB": {"rev-vdW-DF2": 0.0, "r²SCAN+rVV10": 1.45, "RPBE": 0.0}, "work_function_of_the_upper_face_eV": 6.01, "energy_of_bending_the_sheet_alone_eV": 1.28}, "path": {"about": "From above to below, in rev-vdW-DF2, without the finer mesh. Energies count from the landing from above, and the images' include the smearing's entropy.", "steps": [{"minimum_eV": 0.0, "height_A": 2.8, "nearest_neighbours_A": {"S": [2.55, 2.55, 2.56]}}, {"hop": "climbed", "top_eV": 0.49, "images_height_A": [2.8, 2.54, 1.88, 1.44, 1.05, 0.74, 0.45, 0.25, 0.01], "images_eV": [0.0, 0.11, 0.48, 0.21, -0.09, -0.26, -0.41, -0.5, -0.54], "images_cell_moment_muB": [0, 0, 0, 0, 0, 0, 0, 0, 0]}, {"minimum_eV": -0.53, "height_A": 0.01, "nearest_neighbours_A": {"S": [2.6, 2.6, 2.6, 2.6, 2.6, 2.6], "Ta": [3.43, 3.43, 3.43, 3.44, 3.44, 3.44]}}, {"hop": "climbed", "top_eV": 0.5, "images_height_A": [0.01, -0.33, -0.71, -1.18, -1.87, -2.46, -2.8], "images_eV": [-0.54, -0.46, -0.27, 0.0, 0.49, 0.16, 0.01], "images_cell_moment_muB": [0, 0, 0, 0, 0, 0, 0]}, {"minimum_eV": 0.0, "height_A": -2.8, "nearest_neighbours_A": {"S": [2.55, 2.55, 2.56]}}], "crosses_this_far_from_the_axis_A": 0.0}, "structures": {"about": "Cartesian positions in Å, from rev-vdW-DF2, of the guest and of 24 of the sheet's atoms about its way.", "cell": [[13.302, 0.0, 0.0], [-6.651, 11.52, 0.0], [0.0, 0.0, 17.0]], "empty": ["S 1.64 -0.95 1.35", "S 1.39 -0.86 -0.76", "Ta -1.85 3.03 -0.14", "S -0.05 1.65 0.78", "S 0.00 1.89 -1.33", "S -1.63 4.79 1.53", "Ta 1.71 -3.12 0.14", "Ta 3.54 0.04 0.10", "S 4.96 -0.98 -1.55", "Ta 1.81 3.04 -0.10", "S 3.31 1.97 1.58", "S 3.36 1.88 -1.58", "S 1.63 4.79 1.55", "S 1.67 4.87 -1.66", "S -4.95 -0.94 1.52", "S -3.30 -3.82 -1.52", "Ta -3.27 -0.07 -0.10", "S -1.78 -1.04 1.64", "S -1.80 -1.02 -1.65", "S -3.28 1.90 1.48", "S -3.36 1.91 -1.67", "Ta -1.69 -2.81 0.10", "S -0.03 -3.86 1.66", "S 0.01 -3.79 -1.48"], "landing_from_above": ["Sn 0.00 0.00 2.89", "S 2.01 -1.16 1.84", "S 1.64 -0.95 -1.49", "Ta -1.56 2.88 -0.02", "S 0.00 2.32 1.82", "S 0.00 1.90 -1.50", "S -1.70 4.84 1.53", "Ta 1.71 -2.81 0.00", "Ta 3.29 -0.08 -0.01", "S 4.99 -0.94 -1.59", "Ta 1.58 2.90 -0.01", "S 3.30 1.90 1.52", "S 3.29 1.89 -1.53", "S 1.70 4.85 1.54", "S 1.68 4.79 -1.60", "S -5.05 -0.95 1.53", "S -3.31 -3.85 -1.59", "Ta -3.28 -0.09 -0.02", "S -2.01 -1.16 1.83", "S -1.64 -0.95 -1.49", "S -3.30 1.91 1.50", "S -3.30 1.90 -1.54", "Ta -1.72 -2.82 0.00", "S 0.00 -3.81 1.52", "S 0.00 -3.79 -1.53"], "deepest_minimum": ["Sn 0.00 0.00 0.01", "S 1.78 -1.03 1.59", "S 1.78 -1.03 -1.58", "Ta -1.71 2.99 0.00", "S 0.00 2.06 1.58", "S 0.00 2.06 -1.58", "S -1.65 4.83 1.59", "Ta 1.74 -2.96 0.00", "Ta 3.43 -0.02 0.00", "S 5.01 -0.99 -1.58", "Ta 1.70 2.98 0.00", "S 3.30 1.91 1.54", "S 3.30 1.91 -1.54", "S 1.65 4.84 1.58", "S 1.65 4.84 -1.58", "S -5.01 -0.99 1.59", "S -3.36 -3.85 -1.58", "Ta -3.44 -0.02 0.00", "S -1.79 -1.03 1.58", "S -1.79 -1.03 -1.58", "S -3.31 1.91 1.55", "S -3.31 1.91 -1.55", "Ta -1.73 -2.96 0.00", "S 0.00 -3.82 1.54", "S 0.00 -3.81 -1.54"], "top_of_the_path": ["Sn 0.01 0.11 -2.02", "S 1.64 -0.96 1.51", "S 2.05 -1.21 -1.79", "Ta -1.64 2.96 -0.09", "S -0.01 1.68 1.10", "S 0.00 2.53 -2.00", "S -1.63 4.76 1.56", "Ta 1.74 -2.84 0.10", "Ta 3.33 -0.08 0.05", "S 5.05 -0.94 -1.53", "Ta 1.63 2.95 -0.08", "S 3.25 1.91 1.52", "S 3.32 1.89 -1.53", "S 1.64 4.76 1.56", "S 1.72 4.91 -1.60", "S -4.99 -0.94 1.63", "S -3.34 -3.88 -1.50", "Ta -3.33 -0.07 0.05", "S -1.65 -0.96 1.53", "S -2.04 -1.20 -1.79", "S -3.26 1.92 1.52", "S -3.32 1.89 -1.54", "Ta -1.73 -2.84 0.10", "S 0.00 -3.83 1.61", "S 0.00 -3.80 -1.42"]}, "run_times": ["relaxation with rev-vdW-DF2 in our DFT code (3 atoms): 9 s on 8 vCPUs (AMD EPYC).", "starting structures, relaxed by the learned potential PET-MAD-S 1.6 (47 atoms): 48 s on 4 vCPUs (AMD EPYC).", "rev-vdW-DF2 relaxations in our DFT code, with searches for lower electronic states, 29 runs (47 to 48 atoms): 83 to 484 s each on 16 vCPUs (AMD EPYC, Intel Xeon).", "a search for resting places and paths, by the learned potential PET-MAD-S 1.6 (48 atoms): 410 s on 8 vCPUs (Intel Xeon).", "rev-vdW-DF2 climbing elastic band in our DFT code, with a search for lower electronic states at its top, 2 runs (48 atoms): 259 to 270 s each on 16 vCPUs (AMD EPYC).", "single points in our DFT code, with searches for lower electronic states, by rev-vdW-DF2, r²SCAN+rVV10, RPBE, 5 runs (1 to 48 atoms): 150 to 889 s each on 16 vCPUs (AMD EPYC).", "single points in our DFT code, with searches for lower electronic states, by rev-vdW-DF2 (47 atoms): 161 s on 16 vCPUs (AMD EPYC).", "rev-vdW-DF2 relaxation of the solid metal in our DFT code (2 atoms): 22 s on 8 vCPUs (AMD EPYC)."]}